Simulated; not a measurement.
{"formula": "Rb2Cu2MnCl6", "space_group": "C2/m", "property": "band gap", "method": {"name": "HSE06, without phonons or spin–orbit coupling", "program": "dft", "known_error": "In our tests on 44 magnetic insulators of 3d metals, HSE06 missed the measured gap, mostly an edge of absorption, by 0.7 eV on average, and was usually too wide."}, "notes": ["Whether the gap is direct is judged in the zone of the magnetic cell, which is twice as large as the crystal's primitive cell and folds its bands.", "Excitations within a partly filled d shell can absorb light far below this gap.", "The remaining notes are on the crystal's structure and ground state.", "r²SCAN binds monovalent Cu in halides too weakly against divalent Cu and the metal, by 0.3 to 0.5 eV for each Cu atom in our tests against measurement. So it makes the real CuCl, CuBr and CuI unstable, and halides with less Cu too stable.", "r²SCAN+U+rVV10 can choose the wrong magnetic order, or give one to a crystal that really has none."], "structure": {"cell": {"a": 12.502, "b": 7.17, "c": 7.198, "beta": 121.27}, "sites": [["Rb", "4i", 0.2349, 0, 0.7126], ["Cu", "4i", 0.4397, 0, 0.2884], ["Mn", "2a", 0, 0, 0], ["Cl", "4i", 0.2376, 0, 0.1797], ["Cl", "8j", 0.0334, 0.2398, 0.2807]], "relaxed_in": "r²SCAN+U+rVV10 (U = 1.7 eV on Mn)", "starting_structure": "a calculated one from the Alexandria database"}, "values": {"band_gap_eV": 3.56, "gap_type": "direct", "least_direct_gap_eV": 3.56, "sizes_of_the_largest_moments_within_atomic_spheres_μB": {"Mn": 4.48}}, "ground_state": {"method": "r²SCAN+U+rVV10", "program": "dft", "energy_above_hull_meV_per_atom": 42, "band_gap_eV": 2.23, "magnetic_order": "antiferromagnetic"}, "run_times": {"this_property": ["HSE06 single point with band energies (22 atoms, 18 k-points, bands at 6 k-points, spin-polarised): 86 s on 32 vCPUs (Intel Xeon)."]}}